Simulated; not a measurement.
{"material": "P6₃/mmc Nb₄AlC₃(0001) on Fm-3m NbN(100)", "family": "joints between two conductors", "design": {"substrate": "NbN", "film": "Nb4AlC3", "fit": 1}, "method": "One abrupt interface between two stoichiometric slabs in vacuum, at 0 K, with the film strained to the substrate. Indices are on the axes of each space group's standard setting. Each crystal was relaxed beforehand in r²SCAN+rVV10 in VASP. The learned potential PET-MAD ranked its faces and endings, and with D3 chose the arrangement, and but for magnetic metals and some other magnets set the film's thinning and inner displacements and each slab's far face, which DFT holds as they are. r²SCAN+rVV10 in our DFT code (PAW, 480 eV, dipole correction) relaxed up to 6 Å on each side of the interface, and the same atoms of each slab alone, for up to three pairs of endings. The values are those of the pair with the highest work of separation less the cost of its two cuts, which is the potential's less what the bare slabs gain in DFT.", "check_against_measurements": {"summary": "The works were compared with published values for 30 pairs. The 6 pairs of solid elements, whose values rest on estimated surface energies, were 0.27 J/m² off (root mean square), but the 24 of a metal on a carbide, nitride or boride, mostly measured as liquid drops and then raised by 28% (the median by which the solid metals' calculated surface energies exceed their liquids' measured surface tensions), were 1.3 J/m² too high on average, and their differences hardly beat predicting none (1.15 against 1.26 J/m²). The work functions of 41 faces, nearly all of elements, were 0.31 eV off, and 0.11 eV too low on average. Works between other compounds, and the distance, are unchecked. About a fifth of the library was added after this comparison: most of its magnets, ordered alloys and semimetals, every crystal of over 24 atoms, and those with Pr, Nd or a noble gas.", "properties": {"work of separation": {"bar": "missed, with an error in a change of 1.18 J/m², against a bar of 0.45 and 1.44 for predicting no change", "least_change_taken_as_resolved": "1.45 J/m²"}, "contact potential": {"bar": "missed, with an error in a change of 0.41 eV, against a bar of 0.30 and 0.82 for predicting no change", "least_change_taken_as_resolved": "0.45 eV"}}}, "warnings": ["Nothing tests how far the two crystals would react in time, or whether this interface could be grown. Other faces, endings or oxygen contents can give very different values."], "caution": "Some of these results are doubtful; see the notes after them.", "substrate": {"formula": "NbN", "space_group": "Fm-3m", "lattice_lengths_A": [4.404, 4.404, 4.404], "face": "(100)", "cells_in_the_ending": 1, "outer_planes_before_relaxing": "NbN, NbN at 2.2 Å", "on_the_relaxed_bare_face": "each element's outermost atom lies at a depth of 0.0 Å for N and 0.3 Å for Nb", "bare_work_function_eV": 3.23}, "film": {"formula": "Nb4AlC3", "space_group": "P6_3/mmc", "lattice_lengths_A": [3.135, 3.135, 24.262], "face": "(0001)", "cells_in_the_ending": 1, "outer_planes_before_relaxing": "Nb, C at 1.2 Å, Nb at 2.5 Å", "on_the_relaxed_bare_face": "each element's outermost atom lies at a depth of 0.0 Å for Nb, 1.1 Å for C and 9.8 Å for Al", "note": "The lattice lengths are the unstrained crystal's, and the bare levels the strained film's.", "bare_work_function_eV": 4.6}, "fit": "8 cells of Nb₄AlC₃(0001) on 7 of NbN(100), with [11-20] along [011], in 67.9 Å² and 148 atoms; the film is strained by +0.4% and −0.7% in the plane and +0.2% along its normal", "values": {"work_of_separation_J_per_m2": 3.03, "shortest_distance_across_A": 2.16, "contact_potential_eV": 1.36}, "standard_errors": {}, "definitions": {"work_of_separation_J_per_m2": "The energy to part the interface into two relaxed slabs, with the film still strained.", "shortest_distance_across_A": "The shortest distance between an atom of the substrate and one of the film.", "contact_potential_eV": "The film's work function less the substrate's, on the bare faces that join."}, "search": ["the learned potential PET-MAD, with D3's dispersion, relaxed 32 placings of 2 pairs of endings, and has a work of separation of 3.31 J/m² for this one", "NbN ends, before relaxing and in one cell of its face, in NbN, NbN at 2.2 Å", "Nb₄AlC₃ ends, before relaxing and in one cell of its face, in Nb, C at 1.2 Å, Nb at 2.5 Å"], "other_endings": ["in the same DFT with Nb₄AlC₃ ending in Al, Nb at 2.3 Å, which ranks 0.83 J/m² behind: contact potential +1.08 eV and work of separation 2.27 J/m², with a bare work function of 4.32 eV for Nb₄AlC₃ and Al–N nearest across (its joined cell's furthest atom, of Al, moved 1.63 Å; less sure, for a rearranged joined cell)"], "bonding": "shortest distance across 2.16 Å (Nb–N, the film's atom first); contacts within 1.17 times their covalent radii and 0.7 Å of both atoms' shortest: Nb–N 16.2 per nm² at 2.16–2.66 Å, Nb–Nb 11.8 per nm² at 2.68–3.05 Å", "structure": {"cell_A": [[3.114, 0.0, 0.0], [0.0, 21.8, 0.0], [0.0, 0.0, 38.4]], "symbols": "Nb N Nb N Nb N Nb N Nb N Nb N Nb N Nb N Nb N Nb N Nb N Nb N Nb N Nb N Nb N Nb N Nb N Nb N Nb N Nb N Nb N Nb N Nb N Nb N Nb N Nb N Nb N Nb N Nb N Nb N Nb N Nb N Nb N Nb N Nb N Nb N Nb N Nb N Nb N Nb N Nb N Nb N Al Nb C Nb C Nb C Nb Al Nb C Nb C Nb C Nb Al Nb C Nb C Nb C Nb Al Nb C Nb C Nb C Nb Al Nb C Nb C Nb C Nb Al Nb C Nb C Nb C Nb Al Nb C Nb C Nb C Nb Al Nb C Nb C Nb C Nb", "substrate_atoms": 84, "positions_from_the_learned_potential_A": [[1.56, 1.56, 7.76], [0.01, 0.0, 7.49], [0.0, 0.0, 9.69], [1.56, 1.56, 9.87], [1.56, 1.56, 12.04], [0.0, -0.0, 12.04], [0.01, 0.21, 14.54], [1.57, 1.79, 14.28], [1.57, 1.72, 16.5], [0.01, 0.21, 17.15], [1.57, 0.18, 18.96], [1.57, 2.25, 18.69], [1.56, 4.67, 7.76], [0.01, 3.12, 7.49], [0.0, 3.12, 9.69], [1.56, 4.67, 9.87], [1.56, 4.67, 12.04], [0.0, 3.11, 12.04], [0.01, 3.43, 14.15], [1.57, 4.96, 14.36], [1.57, 5.01, 16.61], [0.01, 3.37, 16.38], [0.01, 3.7, 18.57], [1.57, 5.21, 19.0], [1.56, 7.79, 7.76], [0.01, 6.23, 7.49], [0.0, 6.23, 9.69], [1.56, 7.79, 9.87], [1.56, 7.79, 12.04], [0.0, 6.23, 12.04], [0.01, 6.5, 14.12], [1.57, 8.09, 14.3], [1.57, 8.06, 16.53], [0.01, 6.53, 16.3], [0.01, 6.68, 18.52], [1.57, 8.17, 18.79], [1.56, 10.9, 7.76], [0.01, 9.34, 7.49], [0.0, 9.34, 9.69], [1.56, 10.9, 9.87], [1.56, 10.9, 12.04], [0.0, 9.34, 12.04], [0.01, 9.68, 14.11], [1.57, 11.18, 14.37], [1.57, 11.13, 16.63], [0.01, 9.6, 16.32], [0.01, 9.64, 18.53], [1.57, 11.13, 19.03], [1.56, 14.01, 7.76], [0.01, 12.46, 7.49], [0.0, 12.46, 9.69], [1.56, 14.02, 9.87], [1.56, 14.01, 12.04], [0.0, 12.46, 12.04], [0.01, 12.7, 14.12], [1.57, 14.28, 14.3], [1.57, 14.19, 16.55], [0.01, 12.66, 16.32], [0.01, 12.64, 18.55], [1.57, 14.15, 18.81], [1.56, 17.13, 7.76], [0.01, 15.57, 7.49], [0.0, 15.57, 9.69], [1.56, 17.13, 9.87], [1.56, 17.13, 12.04], [0.0, 15.57, 12.04], [0.01, 15.87, 14.14], [1.57, 17.46, 14.24], [1.57, 17.18, 16.41], [0.01, 15.67, 16.33], [0.01, 15.66, 18.55], [1.57, 17.19, 19.57], [1.56, 20.24, 7.76], [0.01, 18.69, 7.49], [0.0, 18.69, 9.69], [1.56, 20.24, 9.87], [1.56, 20.24, 12.04], [0.0, 18.69, 12.04], [0.01, 19.01, 14.16], [1.57, 20.53, 14.28], [1.57, 20.49, 16.49], [0.01, 18.84, 16.36], [0.01, 18.47, 18.52], [1.57, 19.9, 18.65], [1.57, 4.66, 30.91], [0.01, 5.57, 28.7], [0.01, 3.75, 27.52], [1.57, 4.67, 26.22], [0.01, 5.58, 24.89], [0.01, 3.75, 23.54], [1.57, 4.57, 22.19], [0.01, 5.44, 21.02], [0.01, 1.94, 30.91], [1.57, 2.85, 28.7], [1.56, 1.03, 27.52], [0.01, 1.94, 26.22], [1.57, 2.87, 24.91], [1.57, 1.05, 23.63], [0.01, 1.95, 22.31], [1.57, 2.66, 20.96], [1.57, 21.01, 30.91], [0.01, 0.12, 28.7], [0.01, 20.1, 27.52], [1.57, 21.02, 26.22], [0.01, 0.13, 24.93], [0.01, 20.08, 23.65], [1.57, 20.97, 22.41], [0.01, 0.1, 21.3], [0.01, 18.29, 30.91], [1.57, 19.2, 28.7], [1.56, 17.38, 27.52], [0.01, 18.29, 26.22], [1.57, 19.19, 24.95], [1.57, 17.43, 23.59], [0.01, 18.43, 22.25], [1.57, 19.33, 20.92], [1.57, 15.56, 30.91], [0.01, 16.47, 28.7], [0.01, 14.65, 27.52], [1.57, 15.57, 26.22], [0.01, 16.48, 24.89], [0.01, 14.69, 23.54], [1.57, 15.61, 22.25], [0.01, 16.66, 21.14], [0.01, 12.84, 30.91], [1.57, 13.75, 28.7], [1.56, 11.93, 27.52], [0.01, 12.84, 26.22], [1.57, 13.74, 24.88], [1.57, 11.95, 23.51], [0.01, 12.91, 22.22], [1.57, 13.86, 20.99], [1.57, 10.11, 30.91], [0.01, 11.02, 28.7], [0.01, 9.2, 27.52], [1.57, 10.12, 26.22], [0.01, 11.02, 24.87], [0.01, 9.22, 23.5], [1.57, 10.1, 22.14], [0.01, 11.1, 20.99], [0.01, 7.39, 30.91], [1.57, 8.3, 28.7], [1.56, 6.48, 27.52], [0.01, 7.39, 26.22], [1.57, 8.29, 24.86], [1.57, 6.47, 23.52], [0.01, 7.34, 22.2], [1.57, 8.23, 20.98]], "relaxed_positions_A": [[1.56, 1.56, 7.76], [0.01, 0.0, 7.49], [0.0, 0.0, 9.69], [1.56, 1.56, 9.87], [1.56, 1.56, 12.04], [0.0, 0.0, 12.04], [0.05, 0.11, 14.6], [1.62, 1.62, 14.25], [1.67, 1.66, 16.51], [0.11, 0.1, 16.96], [1.26, 0.1, 18.92], [1.66, 2.14, 18.74], [1.56, 4.67, 7.76], [0.01, 3.12, 7.49], [0.0, 3.12, 9.69], [1.56, 4.67, 9.87], [1.56, 4.67, 12.04], [0.0, 3.11, 12.04], [0.08, 3.25, 14.19], [1.66, 4.83, 14.32], [1.64, 4.86, 16.53], [0.1, 3.26, 16.39], [0.07, 3.63, 18.55], [1.64, 5.05, 19.3], [1.56, 7.79, 7.76], [0.01, 6.23, 7.49], [0.0, 6.23, 9.69], [1.56, 7.79, 9.87], [1.56, 7.79, 12.04], [0.0, 6.23, 12.04], [0.14, 6.46, 14.12], [1.7, 7.98, 14.35], [1.65, 7.89, 16.56], [0.09, 6.37, 16.33], [0.08, 6.65, 18.54], [1.65, 8.13, 18.86], [1.56, 10.9, 7.76], [0.01, 9.34, 7.49], [0.0, 9.34, 9.69], [1.56, 10.9, 9.87], [1.56, 10.9, 12.04], [0.0, 9.34, 12.04], [0.17, 9.54, 14.13], [1.73, 11.06, 14.37], [1.66, 11.01, 16.54], [0.1, 9.46, 16.38], [0.1, 9.62, 18.54], [1.65, 11.04, 19.28], [1.56, 14.01, 7.76], [0.01, 12.46, 7.49], [0.0, 12.46, 9.69], [1.56, 14.02, 9.87], [1.56, 14.01, 12.04], [0.0, 12.46, 12.04], [0.21, 12.59, 14.12], [1.73, 14.12, 14.35], [1.65, 14.06, 16.56], [0.1, 12.55, 16.37], [0.1, 12.59, 18.56], [1.66, 14.08, 18.89], [1.56, 17.13, 7.76], [0.01, 15.57, 7.49], [0.0, 15.57, 9.69], [1.56, 17.13, 9.87], [1.56, 17.13, 12.04], [0.0, 15.57, 12.04], [0.17, 15.66, 14.13], [1.67, 17.25, 14.28], [1.66, 17.13, 16.47], [0.1, 15.6, 16.38], [0.1, 15.58, 18.55], [1.64, 17.07, 19.53], [1.56, 20.24, 7.76], [0.01, 18.69, 7.49], [0.0, 18.69, 9.69], [1.56, 20.24, 9.87], [1.56, 20.24, 12.04], [0.0, 18.69, 12.04], [0.08, 18.84, 14.19], [1.62, 20.42, 14.26], [1.68, 20.33, 16.51], [0.11, 18.74, 16.4], [0.08, 18.41, 18.56], [1.66, 19.89, 18.72], [1.63, 4.63, 30.93], [0.06, 5.53, 28.72], [0.06, 3.72, 27.55], [1.62, 4.63, 26.25], [0.07, 5.54, 24.91], [0.07, 3.69, 23.56], [1.63, 4.55, 22.25], [0.07, 5.43, 21.04], [0.07, 1.9, 30.93], [1.62, 2.81, 28.72], [1.62, 0.99, 27.55], [0.06, 1.9, 26.25], [1.62, 2.83, 24.93], [1.61, 1.02, 23.64], [0.06, 1.92, 22.32], [1.63, 2.67, 21.01], [1.63, 20.98, 30.93], [0.06, 0.08, 28.72], [0.06, 20.07, 27.55], [1.62, 20.98, 26.25], [0.06, 0.09, 24.95], [0.05, 20.04, 23.63], [1.59, 20.95, 22.42], [0.03, 0.09, 21.31], [0.07, 18.25, 30.93], [1.62, 19.16, 28.72], [1.62, 17.34, 27.55], [0.06, 18.25, 26.25], [1.61, 19.16, 24.95], [1.62, 17.36, 23.58], [0.06, 18.36, 22.3], [1.61, 19.28, 21.02], [1.63, 15.53, 30.93], [0.06, 16.43, 28.72], [0.06, 14.62, 27.55], [1.62, 15.53, 26.25], [0.06, 16.44, 24.92], [0.07, 14.64, 23.56], [1.63, 15.54, 22.25], [0.07, 16.61, 21.16], [0.07, 12.8, 30.93], [1.62, 13.71, 28.72], [1.62, 11.89, 27.55], [0.06, 12.8, 26.25], [1.62, 13.71, 24.9], [1.63, 11.9, 23.52], [0.07, 12.86, 22.28], [1.64, 13.78, 21.04], [1.63, 10.08, 30.93], [0.06, 10.98, 28.72], [0.06, 9.17, 27.55], [1.62, 10.08, 26.25], [0.07, 10.98, 24.89], [0.07, 9.15, 23.53], [1.63, 10.03, 22.2], [0.07, 11.04, 21.05], [0.07, 7.35, 30.93], [1.62, 8.26, 28.72], [1.62, 6.44, 27.55], [0.06, 7.35, 26.25], [1.62, 8.25, 24.9], [1.63, 6.43, 23.54], [0.07, 7.32, 22.27], [1.63, 8.17, 21.02]], "largest_force_eV_per_A": 0.065}, "notes_on_the_results": {"warnings": ["The joined cell has rearranged, moving an atom of Nb in NbN by 1.9 Å, and another search could end elsewhere."]}, "run_times": ["structure search with the learned potential PET-MAD and D3 (148 atoms): 190 s on 16 vCPUs (Intel Xeon).", "r²SCAN+rVV10 relaxation of a slab in our DFT code, 6 runs (64 to 148 atoms): 175 to 2,762 s each on 16 vCPUs (Intel Xeon).", "r²SCAN+rVV10 single point of a slab in our DFT code, 5 runs (64 to 148 atoms): 18 to 358 s each on 16 vCPUs (Intel Xeon)."]}